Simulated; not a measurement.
{"material": "amorphous Zr₆₇Al₃₃ oxynitride with 49% N", "nominal_atomic_percent": {"Al": 13.34, "N": 29.19, "O": 30.38, "Zr": 27.08}, "how_its_cells_were_made": "The learned potential PET-MAD-S 1.6 cooled 6 melts of about 100 atoms (starting temperature 3800 to 4100 K) at 84 to 270 K/ps, with its pressure corrected to DFT's, to 45% of their starting temperature, and then to 300 K in a few ps. VASP, in r²SCAN+rVV10 without spin, then relaxed each glass's atoms and volume at 0 K. Springs kept the hot anions from pairing. So fast a quench leaves more disorder than a real glass has, and the composition may really crystallise or unmix.", "cells": 6, "density": {"method": "The volume that VASP's r²SCAN+rVV10 gave after the learned potential's quench.", "known_error": "It was 4% from the measured density (root mean square) in 45 oxide glasses and dense films.", "g_per_cm3": 4.91}, "thermal_conductivity": {"method": "Calculated by the harmonic theory of Allen and Feldman, in r²SCAN+rVV10 without spin, by our plane-wave PAW DFT code. That relaxed each cell's atoms again at its volume, to 0.003 eV/Å, and found its force constants by perturbation theory, at 500 eV and Γ. They were interpolated to 4×4×4 wavevectors, with the long-ranged forces of the Born charges. A mode's diffusivity sums its couplings to the others by the heat flux, and we gave that sum's delta function a Gaussian's standard deviation of 1.2 to 1.3 meV, which is four spacings of the lower half of the modes. The modes have Bose–Einstein statistics, and the structure is frozen at every temperature. Anharmonicity, the long free paths of sound waves, any electrons' heat and a film's interfaces are left out.", "known_error": "It usually reads low, and it failed its check on films. For about 55 bulk oxide glasses at room temperature, it gave a median 0.8 of the measured value, and 0.65 to 1.1 for eight in ten. About a quarter of those were measured as diffusivities, which we multiplied by our own heat capacities. For 19 oxide and nitride films the median was 0.8 too, but that range was 0.5 to 1.6, and it predicted the changes between one laboratory's films no better than assuming none. In–Zn and In–Ga–Zn oxides read 0.45 to 0.75, and no oxide of Hf or Zr could be checked. Other temperatures are nearly unchecked, and the cold values can be much lower still, as Si₃N₄'s was at 100 K.", "numerical_tests": "In tests on three to fourteen oxide cells each, other k-points, a higher cutoff or HSE06 moved the value at 300 K by under 2%. Twice the atoms moved Al₂O₃'s by 2%, and SiO₂'s by −1 ± 8%. VASP's force constants, with our own sum, agreed within 3% in two cells.", "cautions": ["Some of these results are doubtful; see the notes after them."], "at_300_k_w_per_m_k": 0.983, "its_standard_error_over_the_cells": 0.003, "by_cell_at_300_k_w_per_m_k": {"1": 0.981, "2": 0.976, "3": 0.981, "4": 0.995, "5": 0.976, "6": 0.989}, "thermal_diffusivity_at_300_k_mm2_per_s": 0.416, "by_temperature_w_per_m_k": {"100 K": 0.456, "150 K": 0.654, "200 K": 0.8, "250 K": 0.907, "300 K": 0.983, "400 K": 1.08, "500 K": 1.14, "600 K": 1.17}, "notes_on_the_results": {"cautions": ["In cell 6, the Bragg reflections are near or over our limit for a glass, so there may be some crystalline order."]}}, "minimum_thermal_conductivity": {"method": "Cahill and Pohl's formula, for comparison, with the speeds of sound from Voigt's averages of VASP's r²SCAN+rVV10 elastic constants. For those a learned potential proposed how the ions follow a strain.", "known_error": "For about 75 oxides and nitrides, the value at 300 K was a median 1.0 times the measured one, and 0.7 to 1.6 for eight in ten. Such cells' Young's moduli average about a fifth under the measured ones, so the speeds are probably a tenth low.", "longitudinal_and_transverse_speeds_km_per_s": [6.57, 3.51], "at_300_k_w_per_m_k": 1.2, "at_high_temperature_w_per_m_k": 1.4}, "thermodynamics": {"method": "Our harmonic sums over the same r²SCAN+rVV10 modes of our DFT code, at constant volume.", "known_error": "They weren't checked against measurements. They leave out anharmonicity, expansion, the glass transition and the configurational entropy.", "heat_capacity_j_per_g_k": {"100 K": 0.173, "150 K": 0.279, "200 K": 0.365, "250 K": 0.432, "300 K": 0.482, "400 K": 0.547, "500 K": 0.585, "600 K": 0.608}, "vibrational_entropy_at_300_k_j_per_k_and_mole_of_atoms": 17.1, "zero_point_energy_mev_per_atom": 75.6}, "vibrations": {"method": "Our sums over the same harmonic r²SCAN+rVV10 modes and Allen–Feldman diffusivities of our DFT code, with the cells pooled. A participation ratio is 1 where all atoms share a mode's energy equally.", "known_error": "They weren't checked against measurements. In four cells of various glasses, VASP's wavenumbers agreed within about 5 cm⁻¹ (root mean square). So small a cell describes the lowest band poorly, and overstates a localised mode's participation ratio.", "columns": ["per cent of the modes", "their mean diffusivity in mm²/s", "per cent of the conductivity at 300 K", "their mean participation ratio at Γ", "per cent of the infrared intensity at Γ, by the Born charges of every cell"], "by_wavenumber_per_cm": {"0 to 50": [0.7, 1.779, 4.2, 0.16, 0.1], "50 to 100": [4.3, 0.739, 10.5, 0.26, 0.7], "100 to 150": [8.0, 0.545, 14.1, 0.29, 1.7], "150 to 200": [8.7, 0.481, 13.2, 0.32, 2.8], "200 to 250": [8.2, 0.444, 11.0, 0.4, 5.1], "250 to 300": [7.9, 0.401, 9.1, 0.43, 6.8], "300 to 350": [7.3, 0.354, 7.1, 0.43, 8.7], "350 to 400": [7.2, 0.331, 6.2, 0.41, 9.5], "400 to 450": [7.2, 0.328, 5.6, 0.38, 10.5], "450 to 500": [6.9, 0.315, 4.8, 0.36, 11.9], "500 to 550": [6.3, 0.292, 3.7, 0.33, 12.6], "550 to 600": [5.3, 0.274, 2.7, 0.3, 7.3], "600 to 650": [4.6, 0.274, 2.1, 0.28, 7.1], "650 to 700": [4.6, 0.287, 2.0, 0.27, 4.7], "700 to 750": [4.3, 0.287, 1.6, 0.24, 4.0], "750 to 800": [3.8, 0.258, 1.2, 0.19, 3.3], "800 to 850": [2.8, 0.212, 0.6, 0.14, 1.4], "850 to 900": [1.5, 0.123, 0.2, 0.06, 1.3], "900 to 950": [0.3, 0.03, 0.0, 0.02, 0.2], "950 to 1000": [0.1, 0.023, 0.0, 0.02, 0.1]}}, "dielectric_response": {"method": "Perturbation theory in r²SCAN+rVV10 by our DFT code, on a shifted 2×2×2 mesh, with the ions' part from the harmonic modes at Γ. One soft mode can dominate that part in a cell, so these are medians over every cell.", "known_error": "These weren't themselves checked against measurements. In 356 oxide cells both constants were a median 2% above those of a method in VASP, whose static constant erred by about 25% against measured oxides. That one was 1.6 to 1.8 times too high for five of nine films with much La or Zr, and only 0.4 to 0.6 of the four highest measured constants, those of Nb₂O₅, SrTa₂O₆, LaLuO₃ and a bismuth borate.", "electronic_dielectric_constant": 5.62, "static_dielectric_constant": 23.8, "mean_born_charges_e": {"Al": 2.89, "N": -3.15, "O": -2.57, "Zr": 4.85}}, "notes_on_the_results": {"remarks": ["2 of the 6 melts showed Bragg peaks at first, and ended amorphous only when cooled again, faster."]}, "run_times": ["r²SCAN+rVV10 relaxation, perturbation theory with a field and Allen–Feldman sums in our DFT code, 6 runs (99 to 104 atoms): 475 to 609 s each on 16 vCPUs (AMD EPYC)."]}